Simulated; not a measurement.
{"what": "The least recoil energy that knocks O off a surface, as in sputtering and in the ion step of plasma atomic layer etching", "surface": "fluorinated bixbyite Y₂O₃(111), with 9.3 F per nm²", "kick": "It's given to the O atom, along the outward normal.", "series": "Other records change the material, its ending, the modifier, its coverage, the kicked atoms or the angle.", "method": "Born–Oppenheimer molecular dynamics in plane-wave PAW DFT, with r²SCAN in VASP, a cutoff of 400 eV and no dipole correction. It has Γ alone, Gaussian smearing of 0.08 eV, whose free energy it follows, and the PAW files F, O and Y_sv.", "search": "The kicked atoms are given one common velocity, and the rest start still, at 0 K. Velocity Verlet moves them on VASP's forces, with no thermostat and a time step that keeps each move under about 0.1 Å. As bonds stretch, the electrons are solved again from spin-polarised starts, and a lower state is taken. A trial near the threshold then goes back to about where that state became the lower. The energy that it still gains is added to the outward motion of the kicked atoms and their ligands. A trial ends once the leading atom has turned back, or has come clear, with whatever it carries, by 2.5 Å more than the covalent radii's sum and at least 4 Å, or by 0.8 Å less once it's over the whole slab and pulled by under 0.2 eV/Å. One that does neither in 1.6 ps or 700 steps, or that nears the slab's next image, counts as not leaving. One that is clear counts as leaving if it has energy to spare. That is its kinetic energy along the normal, less the binding that remains and the numerical drift of the total energy, of which a hot molecule, or one with atoms that weren't kicked, is charged only its rise's share. The binding comes from the slab and the fragment calculated apart, each neutral and as it stands. Kicks are tried until one that takes it off and one that doesn't lie within 6%. That assumes that a stronger kick never does less, which can fail where the atom runs into others or can take them with it. Where that seemed likely, a weaker kick was tried too.", "limits": "This is one site and one direction, and counts only the first flight. What leaves is taken to be neutral, and the electrons stay in their lowest state that was found. Their total spin is free to change, which a real flight may be too quick for, and would then cost more. There are no vibrations, which would spread the threshold, and no spin–orbit coupling, which would lower it for a heavy open-shell atom. It isn't the ion energy at which sputtering begins, since an ion passes on only part of its energy, and that has to be turned outwards.", "check_against_measurements": "Three thresholds in r²SCAN were checked against electron-beam damage. A threshold's largest part is the energy to free an atom, which was checked by 24 elements' cohesive energies, without zero-point or spin–orbit terms. In r²SCAN those are a mean of 0.36 eV (6%) off, and the differences between elements 0.51 eV (25%), of which 94% have the right sign. The three thresholds meet the marks that were set beforehand, and those differences miss theirs, of 20%. Neither check has a surface of this sort, so it's unchecked.", "slab": "Y₄₈F₁₈O₆₃, over 194 Å². The slab was cut from the bulk crystal, with 3 trilayers, of which the lowest is held. Some of the top layer's O were each exchanged for two F, at places that were sought with the learned potential PET-MAD and ranked in r²SCAN+rVV10. That layer is a disordered oxyfluoride, with one F in six below the plane of its Y, and one in the next trilayer. Its back is bare and relaxed. The ending has many forms. This is the lowest that a search found in this cell, and an adsorbate may bring about a lower one. The slab's highest filled level lies in its lower half, about 0.6 eV inside the upper half's gap. The slab's lowest empty level lies in its lower half, about 0.6 eV inside the upper half's gap. Its lattice is r²SCAN+rVV10's, from our DFT code. Its free atoms were relaxed in r²SCAN in VASP, to a largest force of 0.04 eV/Å.", "threshold_in_r²SCAN": {"eV": 10.6, "between_eV": [10.4, 10.97], "found": "where the spare energy vanishes, by interpolation", "the_O_leaves_just_above_it_as": "O", "ratio_to_the_frozen_removal_energy": 1.07}, "the_kicked_atoms": {"about": "In r²SCAN, before the kick. Bonds are judged by distance, up to 1.25 times the covalent radii's sum, but none is counted between a compound's cations, and only one for an H on a non-metal. Bader's charges scatter by about 0.1 e between like atoms.", "kicked_mass_Da": 16.0, "depth_of_the_O_under_the_highest_atom_Å": 0.35, "bonds_to_the_rest_Å": {"O–Y": [2.16, 2.21, 2.22]}, "Bader_charges_e": {"the_kicked_O": -1.42, "mean_of_the_atoms_that_hold_it": {"Y": 2.27}}, "the_slab's_gap_on_these_k_points_eV": 3.72}, "frozen_removal_energy": {"about": "The energy to take the kicked atoms far away with every atom frozen, theirs and the slab's, as single points on the r²SCAN structure. The slab and the free atoms are each neutral, and each the lowest that a few starting spins led to. The other methods start from r²SCAN's electronic states, and only rVV10 has long-range dispersion. Nothing relaxes, so it's more than a desorption energy.", "eV": {"r²SCAN": 9.91, "r²SCAN+rVV10": 9.97, "PBEsol": 10.24, "RPBE": 9.37, "HSE06": 9.58}, "the_methods": "agree that it costs energy", "spread_eV": 0.88, "spread_%_of_r²SCAN's": 8.9, "moments_in_r²SCAN_μB": {"free O": 2, "the slab that is left": 0.0}}, "trials_in_r²SCAN": [{"kick_eV": 10.4, "outcome": "O comes clear, but would fall back", "after_fs": 86, "steps_calculated": 54, "highest_rise_Å": 4.55, "kinetic_energy_along_the_normal_eV": 0.78, "binding_that_remains_eV": 0.91, "spare_eV": -0.23, "gained_by_changes_of_spin_state_eV": 0.05, "drift_of_the_total_energy_%_of_the_kick": 0.9}, {"kick_eV": 10.97, "outcome": "O leaves", "after_fs": 70, "steps_calculated": 52, "highest_rise_Å": 4.42, "kinetic_energy_along_the_normal_eV": 1.46, "binding_that_remains_eV": 0.92, "spare_eV": 0.46, "gained_by_changes_of_spin_state_eV": 0.02, "drift_of_the_total_energy_%_of_the_kick": 0.8}, {"kick_eV": 14.18, "outcome": "O leaves", "after_fs": 45, "steps_calculated": 50, "highest_rise_Å": 4.2, "kinetic_energy_along_the_normal_eV": 4.87, "binding_that_remains_eV": 1.0, "spare_eV": 3.79, "gained_by_changes_of_spin_state_eV": 0.05, "drift_of_the_total_energy_%_of_the_kick": 0.6}], "the_slowest_flight_that_left": {"about": "In r²SCAN, after the kick of 10.97 eV. The rise, the kinetic energy and the pull are along the normal, for the centre of mass of the kicked atoms with any ligands that hung on them, less any that have broken away. Their moment is that within the PAW spheres, which hold only part of it.", "columns": ["fs", "rise_Å", "kinetic_energy_eV", "the_cell's_potential_energy_eV", "pull_back_eV_per_Å", "moment_μB"], "rows": [[4.75, 0.54, 9.92, 1.08, 3.71, 0.0], [9.96, 1.07, 7.48, 3.5, 5.03, 0.0], [15.02, 1.51, 5.3, 5.57, 4.67, 0.0], [22.42, 2.04, 3.48, 7.22, 2.5, 0.69], [31.33, 2.57, 2.57, 8.09, 1.07, 0.97], [39.61, 3.01, 2.17, 8.54, 0.78, 1.02], [50.41, 3.54, 1.82, 8.87, 0.55, 1.08], [62.06, 4.07, 1.58, 9.1, 0.37, 1.13]], "hardest_pull_eV_per_Å": 5.08, "at_a_rise_of_Å": 1.16, "as_O_comes_clear": {"angle_from_the_normal_deg": 13, "kinetic_energy_of_its_sideways_motion_eV": 0.08, "kinetic_energy_of_the_slab_eV": 0.3, "largest_move_of_an_atom_of_the_slab_Å": 0.24}}, "least_energy_of_a_particle_that_could_give_the_kick": {"about": "By the kinematics of one elastic head-on collision, from the r²SCAN threshold. They hold only for one direct hit from behind the atom, as by an electron that has crossed a thin foil, and aren't thresholds for a plasma's ions.", "an_ion_eV": {"He": 16.5, "Ne": 10.7, "Ar": 13.0, "Kr": 19.7, "Xe": 27.3}, "an_electron_keV": 72.1}, "tests_of_the_method": {"The frozen removal energy in r²SCAN on a shifted 2×2 mesh": {"eV": 9.93, "difference_eV": 0.01, "difference_%": 0.1}}, "structure": {"about": "In Å, with atoms counted from 0.", "cell": [[14.966, 0.0, 0.0], [-7.483, 12.961, 0.0], [0.0, 0.0, 22.2]], "symbols": ["O", "O", "O", "O", "O", "O", "O", "O", "O", "O", "O", "O", "Y", "Y", "Y", "Y", "Y", "Y", "Y", "Y", "Y", "Y", "Y", "Y", "Y", "Y", "Y", "Y", "O", "O", "O", "O", "O", "O", "O", "O", "O", "O", "O", "O", "O", "O", "O", "O", "O", "O", "O", "O", "O", "O", "O", "O", "Y", "Y", "Y", "Y", "Y", "Y", "Y", "Y", "Y", "Y", "Y", "Y", "Y", "Y", "Y", "Y", "O", "O", "O", "O", "O", "O", "O", "O", "O", "O", "O", "O", "O", "O", "O", "O", "O", "O", "O", "O", "O", "O", "O", "O", "Y", "Y", "Y", "Y", "Y", "Y", "Y", "Y", "Y", "Y", "Y", "Y", "Y", "Y", "Y", "Y", "O", "F", "O", "F", "F", "F", "F", "F", "F", "F", "O", "F", "F", "F", "F", "F", "F", "F", "F", "F", "F"], "positions": [[1.81, 9.658, 2.001], [-0.028, 6.558, 2.0], [-1.793, 9.699, 2.0], [3.585, 6.307, 2.317], [-3.818, 6.697, 2.316], [0.222, 12.912, 2.317], [2.027, 3.454, 2.459], [9.456, 9.473, 2.458], [10.955, 0.029, 2.457], [7.666, 6.412, 2.45], [9.199, 3.11, 2.449], [5.573, 3.434, 2.451], [3.394, 8.45, 2.894], [7.278, 2.026, 2.811], [-1.866, 5.791, 2.893], [5.596, 5.64, 2.811], [9.565, 5.29, 2.811], [-1.538, 11.675, 2.894], [7.582, 8.562, 3.041], [-0.003, 8.638, 2.75], [3.754, 2.286, 3.041], [11.103, 2.109, 3.04], [-3.504, 8.785, 3.039], [0.318, 2.337, 3.259], [1.874, 11.597, 3.039], [-5.621, 11.512, 3.259], [5.294, 12.068, 3.259], [1.62, 5.534, 3.039], [7.161, 10.858, 3.368], [13.301, 1.325, 3.368], [1.976, 0.774, 3.368], [5.379, 0.816, 3.641], [5.496, 7.889, 3.642], [11.563, 4.25, 3.64], [-3.515, 11.072, 3.805], [3.86, 10.464, 3.806], [-0.355, 4.382, 3.806], [-1.696, 7.598, 4.076], [-0.058, 10.624, 4.076], [1.743, 7.694, 4.076], [9.225, 5.398, 4.992], [7.55, 2.284, 4.994], [5.681, 5.308, 4.982], [11.053, 1.892, 5.211], [3.58, 2.444, 5.221], [7.793, 8.616, 5.22], [2.047, 12.113, 5.349], [1.984, 5.158, 5.353], [-4.041, 8.642, 5.356], [0.321, 2.214, 5.431], [-5.745, 11.556, 5.425], [5.408, 12.131, 5.429], [11.038, 4.175, 5.839], [7.2, 10.743, 5.874], [5.588, 1.32, 5.91], [13.179, 1.354, 5.873], [2.064, 0.861, 5.862], [5.822, 7.449, 5.827], [0.008, 4.378, 6.013], [7.485, 4.312, 6.17], [3.691, 10.786, 6.005], [-3.712, 10.755, 6.004], [3.939, 4.466, 6.143], [0.234, 10.918, 6.202], [9.36, 7.297, 6.153], [1.856, 7.305, 6.207], [-2.105, 7.699, 6.205], [9.124, 1.185, 6.136], [-0.193, 6.565, 6.698], [-1.732, 9.843, 6.708], [1.918, 9.54, 6.727], [5.457, 9.507, 6.688], [-1.968, 3.468, 6.697], [-3.506, 12.892, 6.628], [3.919, 6.672, 6.846], [11.285, 6.22, 6.859], [7.256, 0.039, 6.77], [5.681, 3.285, 6.923], [7.416, 6.413, 6.991], [9.344, 3.311, 6.979], [1.936, 1.197, 8.167], [7.585, 10.691, 8.2], [12.913, 0.993, 8.167], [-3.928, 10.684, 8.335], [3.766, 11.02, 8.32], [0.195, 4.283, 8.302], [9.388, 7.716, 8.411], [9.439, 0.939, 8.4], [3.556, 4.274, 8.395], [0.095, 10.839, 8.527], [1.82, 7.462, 8.529], [-1.957, 7.658, 8.529], [3.735, 0.01, 8.839], [-0.072, 6.471, 8.956], [5.621, 9.831, 8.852], [-1.848, 9.794, 8.968], [1.906, 9.696, 8.982], [-1.714, 3.146, 8.919], [7.41, 0.018, 9.009], [0.011, 0.124, 8.955], [-3.739, 6.558, 9.053], [3.642, 6.409, 9.045], [11.231, 0.008, 9.295], [7.555, 6.424, 9.125], [1.76, 3.144, 9.356], [9.29, 3.128, 9.125], [5.513, 3.245, 9.074], [9.315, 9.759, 9.29], [5.569, 1.137, 8.612], [5.657, 7.572, 8.675], [7.475, 4.274, 8.731], [-1.834, 5.317, 9.952], [-1.997, 11.824, 10.031], [3.804, 8.731, 9.94], [11.275, 2.141, 10.156], [3.624, 2.125, 10.229], [7.433, 8.696, 10.153], [5.755, 11.871, 10.058], [-0.084, 2.049, 9.927], [-5.698, 11.999, 10.061], [-3.827, 8.663, 10.273], [1.84, 5.347, 10.263], [2.023, 11.803, 10.275], [-0.007, 8.655, 10.07], [7.65, 1.987, 10.232], [-0.002, 0.006, 6.733], [9.43, 5.515, 10.136], [11.199, 4.265, 8.719], [5.482, 5.459, 10.114]], "held_atoms": [0, 1, 2, 3, 4, 5, 6, 7, 8, 9, 10, 11, 12, 13, 14, 15, 16, 17, 18, 19, 20, 21, 22, 23, 24, 25, 26, 27, 28, 29, 30, 31, 32, 33, 34, 35, 36, 37, 38, 39], "kicked_atoms": [118], "direction_of_the_kick": [0, 0, 1], "moves_of_over_0.2_Å_by_the_end_of_the_trial_at_10.97_eV": {"O 80": [-0.07, 0.02, 0.2], "O 82": [0.11, 0.03, 0.2], "Y 104": [0.07, 0.04, 0.22], "O 118": [0.42, 0.15, 4.42]}}, "run_times": ["r²SCAN relaxation in VASP (129 atoms): 1,592 s on 32 vCPUs (AMD EPYC).", "single point in VASP (r²SCAN), 7 runs (128 to 129 atoms): 326 to 2,169 s each on 32 vCPUs (AMD EPYC, Intel Xeon).", "single points of a free atom or molecule in VASP, in several spin states (r²SCAN) (1 atoms): 37 s on 16 vCPUs (AMD EPYC).", "a leg of a r²SCAN trajectory in VASP, 12 runs (129 atoms): 2,314 to 6,081 s each on 32 vCPUs (AMD EPYC, Intel Xeon).", "single points in VASP (r²SCAN, r²SCAN+rVV10, PBEsol, RPBE), 2 runs (128 to 129 atoms): 617 to 935 s each on 32 vCPUs (AMD EPYC, Intel Xeon).", "single points of a free atom or molecule in VASP, in several spin states (r²SCAN, r²SCAN+rVV10, PBEsol, RPBE) (1 atoms): 45 s on 16 vCPUs (AMD EPYC).", "r²SCAN single point in VASP, with Bader's charges by critic2 (129 atoms): 208 s on 32 vCPUs (AMD EPYC).", "single points in VASP (r²SCAN, HSE06), 2 runs (128 to 129 atoms): 1,878 to 2,472 s each on 32 vCPUs (AMD EPYC, Intel Xeon).", "single points of a free atom or molecule in VASP, in several spin states (r²SCAN, HSE06) (1 atoms): 55 s on 16 vCPUs (AMD EPYC)."]}